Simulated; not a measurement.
{"formula": "TbCr4Al8", "space_group": "I4/mmm", "property": "phonon spectrum", "method": {"name": "harmonic phonons by finite displacements in r²SCAN", "program": "Our DFT code for the forces and phonopy 4.13 for the interpolation, with our own scripts for the force constants and sums", "known_error": "In our tests on crystals that r²SCAN makes magnetic metals, the highest optical frequency at Γ, without any longitudinal shift, was typically 4% from the measured one and at worst 19% (12 crystals), but it gave a stable ferromagnet (hcp Co) a large imaginary mode in two programs."}, "notes": ["The force constants are from frozen waves at 8 distinct wavevectors, on a superlattice that is at least 18 Å across.", "The electrons are smeared by 0.15 eV, which weakens any anomaly that comes from the Fermi surface.", "The sums over the modes are given whether or not the crystal survives to each temperature, and leave out anharmonicity, thermal expansion, the electrons' part and the spins' part.", "The sums also lack the part of the 4f electrons that are held in the core.", "The k-points can move a metal's low modes far: in our tests a denser mesh raised one by half in one metal, and made a large imaginary one real in another.", "An instability that the Fermi surface causes between the calculated wavevectors could be missed, as could a weak one to a uniform strain.", "The Debye temperature is that of a Debye spectrum with the same mean frequency, and can lie far from the usual one, which rests on the sound waves.", "The dispersion's lines are in the reciprocal axes of the conventional cell, and run from Γ up to the wave that doubles the primitive cell. A point with * is interpolated, which is least sure for the lowest branches, and can make a real mode imaginary.", "Wavevectors q are in the reciprocal axes of the conventional cell. After ≡ comes the shortest equivalent one.", "Our tests of these vibrations against measurement had no crystal with a partly filled 4f shell in the core.", "The remaining notes are on the crystal's structure and ground state.", "Tb is calculated as trivalent, with its 4f electrons held in the core, so their moment and levels are left out. Its PAW file is pslibrary's, regenerated with an added f projector that was set by agreement with VASP.", "r²SCAN can give a metal moments that are too large, or that the real one lacks, and can choose the wrong order."], "structure": {"cell": {"a": 9.017, "c": 5.19}, "sites": [["Tb", "2a", 0, 0, 0], ["Cr", "8f", 0.25, 0.25, 0.25], ["Al", "8i", 0.3488, 0, 0], ["Al", "8j", 0.2745, 0.5, 0]], "relaxed_in": "r²SCAN", "starting_structure": "a calculated one from the Materials Project"}, "values": {"has_imaginary_modes": false, "highest_frequency_cm-1": 411, "optical_frequencies_at_gamma_cm-1": [114, 114, 116, 173, 180, 185, 185, 185, 190, 190, 195, 207, 207, 225, 225, 227, 230, 232, 233, 244, 244, 247, 262, 279, 295, 295, 302, 314, 329, 329, 336, 339, 344, 344, 392, 392], "frequencies_at_zone_boundary_cm-1": {"q = (1/2, 1/2, 0)": [86, 89, 102, 120, 130, 132, 146, 151, 180, 184, 187, 189, 192, 194, 202, 204, 214, 220, 224, 229, 235, 235, 239, 242, 244, 275, 293, 307, 308, 314, 317, 318, 319, 324, 327, 355, 360, 385, 387], "q = (1/2, 0, 1/2)": [91, 93, 98, 144, 145, 146, 161, 164, 167, 172, 191, 192, 192, 201, 204, 209, 217, 225, 229, 232, 234, 240, 246, 248, 253, 282, 282, 287, 292, 300, 312, 312, 313, 318, 326, 357, 375, 376, 385], "q = (0, 0, 1) ≡ (1, 0, 0)": [92, 92, 98, 105, 123, 123, 149, 181, 187, 187, 188, 193, 194, 196, 196, 206, 220, 228, 228, 234, 234, 234, 247, 247, 268, 278, 290, 290, 294, 302, 309, 310, 311, 339, 339, 349, 349, 370, 411]}, "dispersion_cm-1": {"(ζ, 0, 0)": {"ζ = 0": [0, 0, 0, 114, 114, 116, 173, 180, 185, 185, 185, 190, 190, 195, 207, 207, 225, 225, 227, 230, 232, 233, 244, 244, 247, 262, 279, 295, 295, 302, 314, 329, 329, 336, 339, 344, 345, 392, 392], "ζ = 1/2*": [67, 73, 96, 115, 118, 143, 144, 165, 178, 181, 187, 194, 195, 195, 199, 209, 211, 226, 230, 230, 235, 235, 238, 245, 251, 270, 291, 300, 307, 309, 309, 320, 321, 323, 337, 346, 364, 374, 400], "ζ = 1": [92, 92, 98, 105, 123, 123, 149, 181, 187, 187, 188, 193, 194, 196, 196, 206, 220, 228, 228, 234, 234, 234, 247, 247, 268, 278, 290, 290, 294, 302, 309, 310, 311, 339, 339, 349, 349, 370, 411]}, "(ζ, ζ, 0)": {"ζ = 0": [0, 0, 0, 114, 114, 116, 173, 180, 185, 185, 185, 190, 190, 195, 207, 207, 225, 225, 227, 230, 232, 233, 244, 244, 247, 262, 279, 295, 295, 302, 314, 329, 329, 336, 339, 344, 345, 392, 392], "ζ = 1/4*": [55, 60, 78, 117, 117, 123, 153, 171, 183, 183, 188, 189, 192, 195, 206, 207, 221, 226, 227, 227, 230, 233, 240, 243, 246, 269, 287, 305, 305, 306, 311, 318, 323, 331, 335, 351, 355, 389, 390], "ζ = 1/2": [86, 89, 102, 120, 130, 132, 146, 151, 180, 184, 187, 189, 192, 194, 202, 204, 214, 220, 224, 229, 235, 235, 239, 242, 244, 275, 293, 307, 308, 314, 317, 318, 319, 324, 327, 355, 360, 385, 387]}, "(0, 0, ζ)": {"ζ = 0": [0, 0, 0, 114, 114, 116, 173, 180, 185, 185, 185, 190, 190, 195, 207, 207, 225, 225, 227, 230, 232, 233, 244, 244, 247, 262, 279, 295, 295, 302, 314, 329, 329, 336, 339, 344, 345, 392, 392], "ζ = 1/2*": [90, 90, 95, 147, 147, 156, 160, 163, 173, 173, 190, 190, 198, 198, 207, 211, 211, 211, 229, 236, 236, 243, 243, 249, 251, 278, 287, 292, 295, 295, 298, 317, 323, 325, 325, 358, 374, 374, 382], "ζ = 1": [92, 92, 98, 105, 123, 123, 149, 181, 187, 187, 188, 193, 194, 196, 196, 206, 220, 228, 228, 234, 234, 234, 247, 247, 268, 278, 290, 290, 294, 302, 309, 310, 311, 339, 339, 349, 349, 370, 411]}}, "density_of_states": {"bin_width_cm-1": 25, "percent_of_modes": [0, 0, 1, 7, 2, 5, 8, 12, 12, 15, 3, 9, 13, 4, 5, 4, 0]}, "mean_frequency_cm-1": 235, "mean_frequency_by_element_cm-1": {"Tb": 101, "Cr": 218, "Al": 261}, "debye_temperature_of_the_mean_frequency_K": 451, "widest_gap_cm-1": 0, "zero_point_energy_meV_per_atom": 43.7, "vibrational_free_energy_meV_per_atom": {"50 K": 44, "100 K": 42, "200 K": 30, "298 K": 9, "600 K": -98, "1000 K": -297}, "vibrational_entropy_J_per_K_mol_atoms": {"50 K": 1.1, "100 K": 5.8, "200 K": 16.6, "298 K": 25.0, "600 K": 41.4, "1000 K": 53.9}, "isochoric_heat_capacity_J_per_K_mol_atoms": {"50 K": 3.1, "100 K": 11.1, "200 K": 19.5, "298 K": 22.2, "600 K": 24.2, "1000 K": 24.7}, "isochoric_specific_heat_at_298_K_J_per_g_K": 0.496, "mean_on_site_force_constant_N_per_m": {"Tb": 106, "Cr": 159, "Al": 116}, "rms_displacement_along_one_axis_at_298_K_Å": {"Tb": 0.074, "Cr": 0.067, "Al": 0.079}, "rms_displacement_along_one_axis_at_0_K_Å": {"Tb": 0.034, "Cr": 0.041, "Al": 0.052}, "rms_displacement_by_axis_at_298_K_Å": {"Tb": {"c": 0.074, "perpendicular to c": 0.073}, "Cr": {"c": 0.067, "perpendicular to c": 0.066}, "Al": {"c": 0.083, "perpendicular to c": 0.076}}}, "ground_state": {"method": "r²SCAN", "program": "our DFT code", "energy_above_hull_meV_per_atom": 0, "magnetic_order_without_4f_moments": "antiferromagnetic"}, "notes_on_the_results": {"notes": ["The zone's boundary is listed only where a wave doubles the cell. The softest mode there has 75% of its kinetic energy on Tb, 14% on Al and 11% on Cr, and moves the atoms mostly along c. Tb moves furthest.", "The spectrum has no gap wider than 6 cm⁻¹.", "The forces are those of its calculated antiferromagnetic order at 0 K."]}, "run_times": {"this_property": ["Our DFT code, r²SCAN single point, 46 runs (spin-polarised): from 57 s (26 atoms, 192 k-points) to 21 min (78 atoms, 64 k-points) on 16 vCPUs, summing to 6.6 h.", "Our DFT code, r²SCAN single point, 17 runs (156 atoms, 32 k-points, spin-polarised): 18 to 34 min each on 32 vCPUs (Intel Xeon), summing to 7.0 h.", "phonopy, phonon spectrum and thermal properties from given force constants (13 atoms): 3 s on 4 vCPUs (AMD EPYC).", "phonopy, phonon density of states from given force constants (13 atoms): 2 s on 4 vCPUs (AMD EPYC).", "phonopy, phonon dispersion from given force constants (13 atoms): 2 s on 4 vCPUs (AMD EPYC).", "Together these used 332 vCPU-hours."]}}